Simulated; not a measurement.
{"material": "amorphous ZrO₂", "defect": "Cl in place of O", "method": "These results are calculated by density functional theory, in the hybrid HSE06 unless a key names another functional. The film is modelled by 6 periodic cells, with no surface, which were chosen from 12 for a low energy and a wide gap. First the learned potential PET-MAD-S 1.6 quenched them from the melt at about 70 K/ps, with springs to keep hot anions from pairing. r²SCAN then aged each by keeping whichever of over 100 local disturbances lowered it, and r²SCAN+rVV10 relaxed it to zero stress. Plain r²SCAN then relaxed its atoms once more. Each site is a random O atom of a cell. The film only relaxes about the defect, and isn't melted or annealed with it, so an impurity that was there during growth may be bonded otherwise. Our plane-wave PAW DFT code relaxed each charge at fixed volume and spin, first in r²SCAN (500 eV) from distorted starts and from the neighbouring charges' structures, and then in HSE06 (450 eV) from the best of those, at Γ. Spin–orbit coupling and zero-point motion are left out. Charged cells have Kumagai and Oba's correction, and vertical levels that of Gake et al., both in our own code, with the film's dielectric constants from perturbation theory in r²SCAN, at Γ in one to three of its cells.", "known_error": "In our tests, mostly on vacancies, H and main-group guests in oxides and nitrides, a site's thermodynamic level in HSE06 moved by 0.05 eV in VASP at the same structures (root mean square), by 0.2 in a cell four times as large, and by 0.2 with 60% more starts, which moved a mean of six sites by 0.1. Most hardly moved, and a few by 1 eV or more. Those starts moved HSE06's vertical levels by 0.4 eV, and formation energies in both HSE06 and r²SCAN by 0.2, apart from two sites in Si₃N₄. Where we compared them, HSE06's gaps of such cells lay from about 1.5 eV under measured ones (SiO₂ and AlN) to about 1 over (Nb₂O₅), so whether a level near an edge is in a real film's gap isn't settled.", "check_against_measurements": "In HSE06, eleven vertical levels in amorphous oxides were 0.9 eV from measured absorption, photoemission and detrapping energies (root mean square), which misses our bar of 0.6, though an absorption also has the attraction that these leave out. The error in a change was 1.2 eV, against 2.1 for predicting none. HSE06's thermodynamic levels in two silicate glasses failed against redox potentials in melts: under 80% of pairs were in order, and changes were worse than predicting none. A melt compensates each charge and these cells don't, and the errors follow the defect's charge, by about 1 eV for each unit.", "definitions": "A level is the Fermi level at which two relaxed charges are equal in energy, whatever barrier lies between them. A vertical level keeps the atoms of its first charge, and has no attraction between electron and hole. Each method's edges are its own highest filled and lowest empty levels of the same cell with nothing added. They can be tail states, and they and the film's own traps can lie on the miscoordinated atoms that a fast quench leaves. U is the level at which a charge gains an electron less that at which it loses one. It is given only at sites where every carrier is on or beside the defect, so its mean needn't be the difference of the mean levels. A carrier counts as spread if under about half of it lies in a sphere of 15 atoms' volume. So small a cell can't hold a shallow, hydrogen-like state. A state with no unpaired electron is spin-restricted. Each method has its own state of each charge, which is the lowest that it found, except that one with a spread carrier has to be 0.7 eV lower to count, and one with a carrier trapped elsewhere 0.5 eV. Charges that weren't tried can be lower, as the film itself can trap further carriers. A bond is any contact within 0.45 Å of the covalent radii's sum that no third atom bridges at over 80°. Formation energies have the Fermi level at the method's own valence edge, and exchange atoms with Cl₂ molecules and O₂ molecules. They leave out what the glass itself gained, where undoing the defect shows a gain. An atom's spin or share is that in its Voronoi cell.", "charges_tried": ["+1", "0", "−1"], "site": "6 of 6", "place_angstrom": [6.43, 2.47, 2.07], "bonds_of_the_O_that_was_there_in_r2scan": "Zr at 1.96, Zr at 2.01 Å", "the_host_cells_atoms_by_number_of_bonds_in_r2scan": {"O": {"2": 3, "3": 46, "4": 23}, "Zr": {"5": 1, "6": 15, "7": 19, "8": 1}}, "structure_before_relaxing_made_from_the_r2scan_host": {"lattice_angstrom": [[10.994, 0.081, 0.074], [0.081, 10.905, 0.126], [0.074, 0.126, 11.398]], "positions_angstrom": {"O1": [4.86, 6.27, 2.72], "O2": [1.33, 9.78, 9.16], "O3": [1.56, 4.63, 2.19], "O4": [8.63, 9.08, 5.44], "O5": [1.15, 8.59, 0.86], "O6": [3.17, 3.55, 7.18], "O7": [1.29, 1.63, 1.76], "O8": [3.25, 0.79, 4.55], "O9": [8.78, 1.88, 11.35], "O10": [1.94, 6.89, 8.3], "O11": [4.23, 0.2, 7.14], "O12": [4.74, 4.0, 4.58], "O13": [1.36, 8.25, 5.72], "O14": [10.68, 7.02, 3.38], "O15": [9.12, 9.49, 0.29], "O16": [6.85, 5.17, 5.95], "O17": [9.93, 2.84, 2.06], "O18": [4.96, 5.86, 8.53], "O19": [7.55, 9.6, 9.31], "O20": [2.74, 5.62, 5.71], "O21": [7.05, 10.8, 6.62], "O22": [7.15, 7.21, 10.56], "O23": [6.08, 8.7, 4.34], "O24": [2.41, 1.27, 8.63], "O25": [8.53, 10.79, 3.04], "O26": [8.61, 3.41, 7.22], "O27": [5.68, 0.13, 3.44], "O28": [7.58, 5.42, 1.07], "O29": [0.25, 1.06, 4.26], "O30": [7.29, 3.99, 10.38], "O31": [9.87, 10.48, 9.27], "O32": [3.7, 9.11, 5.3], "O33": [3.99, 8.4, 8.26], "O34": [10.1, 6.32, 1.08], "O35": [4.88, 6.81, 5.82], "O36": [9.74, 4.17, 11.08], "O37": [2.22, 6.03, 0.09], "O38": [5.79, 3.35, 7.77], "O39": [5.4, 1.76, 5.48], "O40": [8.26, 4.4, 3.23], "O41": [3.13, 10.69, 11.05], "O42": [10.56, 3.95, 4.82], "O43": [4.65, 7.76, 10.76], "O44": [3.84, 3.52, 2.21], "O45": [0.65, 4.57, 8.17], "O46": [1.56, 3.14, 10.99], "O47": [7.77, 1.54, 8.84], "O48": [0.28, 0.12, 0.01], "O49": [0.97, 2.34, 6.91], "O50": [8.19, 2.13, 5.07], "O51": [9.76, 0.25, 6.69], "O52": [10.43, 7.45, 10.1], "O53": [6.68, 10.76, 0.66], "O54": [9.17, 5.47, 8.89], "O55": [4.88, 5.27, 11.4], "O56": [10.93, 6.08, 6.26], "O57": [7.51, 7.74, 2.2], "O58": [3.2, 4.48, 9.71], "O59": [2.13, 3.36, 4.54], "O60": [9.99, 8.19, 7.39], "O61": [2.49, 6.91, 3.2], "O62": [8.65, 6.5, 4.8], "O63": [4.62, 2.54, 10.69], "O64": [10.85, 9.64, 4.29], "O65": [10.77, 2.22, 9.39], "O66": [2.59, 9.57, 2.97], "O67": [5.2, 10.3, 9.78], "O68": [3.85, 0.82, 1.68], "O69": [1.78, 10.8, 6.7], "O70": [5.13, 8.7, 1.71], "O71": [6.96, 8.06, 7.41], "Zr72": [1.81, 3.17, 8.94], "Zr73": [4.86, 4.76, 6.45], "Zr74": [8.81, 6.31, 2.68], "Zr75": [0.59, 2.77, 3.28], "Zr76": [10.78, 2.15, 0.3], "Zr77": [8.27, 11.0, 10.63], "Zr78": [2.06, 10.68, 1.35], "Zr79": [8.59, 9.63, 7.56], "Zr80": [4.85, 0.69, 11.36], "Zr81": [5.99, 8.37, 9.26], "Zr82": [1.09, 4.3, 6.12], "Zr83": [8.92, 3.3, 9.26], "Zr84": [1.01, 6.73, 1.73], "Zr85": [5.31, 10.55, 5.5], "Zr86": [2.97, 1.64, 6.38], "Zr87": [1.74, 10.13, 4.79], "Zr88": [10.83, 6.56, 8.28], "Zr89": [9.38, 0.24, 4.6], "Zr90": [4.16, 8.17, 3.35], "Zr91": [8.58, 4.17, 5.24], "Zr92": [4.9, 2.08, 3.3], "Zr93": [6.91, 7.29, 5.61], "Zr94": [7.09, 1.93, 6.89], "Zr95": [8.93, 6.11, 10.81], "Zr96": [6.99, 9.75, 2.47], "Zr97": [0.28, 0.51, 7.99], "Zr98": [10.95, 9.33, 10.79], "Zr99": [10.35, 7.87, 5.25], "Zr100": [8.01, 3.36, 1.32], "Zr101": [3.33, 10.3, 8.94], "Zr102": [2.94, 4.11, 0.49], "Zr103": [3.01, 7.53, 6.56], "Zr104": [3.26, 4.99, 3.58], "Zr105": [5.44, 4.09, 9.67], "Zr106": [3.37, 6.56, 9.74], "Zr107": [5.81, 6.78, 0.9], "Cl108": [6.43, 2.47, 2.07]}}, "gap_in_hse06_ev": 5.24, "gap_in_r2scan_ev": 4.07, "levels": [{"charges": "+1/0", "above_valence_edge_in_hse06_ev": 4.53, "below_conduction_edge_in_hse06_ev": 0.71, "above_valence_edge_in_r2scan_ev": 3.63, "notes_on_hse06": ["Here a carrier lies mainly on the film's atoms beyond the defect's first neighbours at charge 0, in a trap that the film has anyway or that the defect made."]}, {"charges": "0/−1", "above_valence_edge_in_hse06_ev": 4.49, "below_conduction_edge_in_hse06_ev": 0.75, "above_valence_edge_in_r2scan_ev": 3.71, "notes_on_hse06": ["Here a carrier lies mainly on the film's atoms beyond the defect's first neighbours at charge 0 and −1, in a trap that the film has anyway or that the defect made."]}, {"charges": "+1/−1", "above_valence_edge_in_hse06_ev": 4.51, "below_conduction_edge_in_hse06_ev": 0.73, "above_valence_edge_in_r2scan_ev": 3.67, "notes_on_hse06": ["Here a carrier lies mainly on the film's atoms beyond the defect's first neighbours at charge −1, in a trap that the film has anyway or that the defect made."]}], "states_in_hse06": [{"charge": "+1", "unpaired_electrons": 0, "lowest_of_the_charges_tried_at_fermi_levels": "below 4.51 eV", "formation_energy_in_hse06_ev": -1.35, "formation_energy_in_r2scan_ev": -0.47, "correction_included_in_hse06_ev": 0.15, "bonds_of_the_added_Cl": "Zr at 2.42, Zr at 2.59, Zr at 3.09 Å", "unpaired_electrons_tried_in_either_method": [0], "starts": {"HSE06": 1, "r²SCAN": 7}, "largest_force_ev_per_angstrom": 0.014, "relaxed_positions_of_atoms_that_moved_over_0.15_angstrom": {"O8": [2.89, 0.97, 4.49], "O11": [4.24, 0.03, 7.17], "O17": [10.06, 2.93, 1.98], "O25": [8.37, 10.78, 3.12], "O27": [5.48, 0.09, 3.53], "O29": [0.07, 1.03, 4.28], "O39": [5.13, 1.63, 5.54], "O40": [8.37, 4.47, 3.13], "O59": [2.05, 3.49, 4.45], "O63": [4.72, 2.46, 10.59], "Zr85": [5.41, 10.45, 5.61], "Zr86": [3.05, 1.56, 6.49], "Zr92": [4.41, 1.91, 3.49], "Zr95": [8.94, 6.27, 10.75], "Zr100": [8.33, 3.59, 1.15], "Cl108": [6.39, 2.34, 1.88]}}, {"charge": "0", "unpaired_electrons": 1, "carriers": "some trapped elsewhere in the film", "formation_energy_in_hse06_ev": 3.18, "formation_energy_in_r2scan_ev": 3.16, "bonds_of_the_added_Cl": "Zr at 2.42, Zr at 2.59, Zr at 3.11 Å", "atoms_with_most_spin": [{"atom": "Zr73", "spin": 0.33, "from_the_added_atom_angstrom": 5.5, "bonds": "O at 2.10, O at 2.15, O at 2.17, O at 2.18, O at 2.20, O at 2.40, O at 2.44 Å"}, {"atom": "Zr103", "spin": 0.26, "from_the_added_atom_angstrom": 7.7, "bonds": "O at 2.03, O at 2.13, O at 2.13, O at 2.16, O at 2.17, O at 2.17 Å"}], "other_minima": [{"uncorrected_energy_over_this_in_hse06_ev": 0.16, "unpaired_electrons": 1}, {"uncorrected_energy_over_this_in_hse06_ev": 0.32, "unpaired_electrons": 1}], "unpaired_electrons_tried_in_either_method": [1], "starts": {"HSE06": 3, "r²SCAN": 12}, "largest_force_ev_per_angstrom": 0.012, "relaxed_positions_of_atoms_that_moved_over_0.15_angstrom": {"O8": [2.96, 0.9, 4.52], "O11": [4.22, 0.02, 7.17], "O17": [10.06, 2.9, 1.96], "O18": [5.18, 5.88, 8.67], "O27": [5.52, 0.13, 3.55], "O35": [4.83, 6.8, 5.67], "O39": [5.15, 1.65, 5.59], "O40": [8.38, 4.46, 3.12], "O50": [8.04, 2.21, 5.08], "O71": [6.86, 8.17, 7.36], "Zr85": [5.39, 10.45, 5.61], "Zr92": [4.43, 1.94, 3.53], "Zr95": [8.95, 6.25, 10.75], "Zr100": [8.34, 3.58, 1.13], "Cl108": [6.4, 2.34, 1.89]}}, {"charge": "−1", "unpaired_electrons": 0, "carriers": "some trapped elsewhere in the film", "lowest_of_the_charges_tried_at_fermi_levels": "above 4.51 eV", "formation_energy_in_hse06_ev": 7.67, "formation_energy_in_r2scan_ev": 6.87, "correction_included_in_hse06_ev": 0.01, "bonds_of_the_added_Cl": "Zr at 2.41, Zr at 2.60, Zr at 3.06 Å", "trapped_pairs": [{"what": "a pair of electrons", "mainly_on": [{"atom": "Zr73", "share": 0.24, "from_the_added_atom_angstrom": 4.9, "bonds": "O at 2.01, O at 2.04, O at 2.06, O at 2.32, O at 2.37, O at 2.65 Å"}, {"atom": "Zr94", "share": 0.22, "from_the_added_atom_angstrom": 5.2, "bonds": "O at 2.10, O at 2.13, O at 2.15, O at 2.15, O at 2.16, O at 2.40 Å"}, {"atom": "Zr91", "share": 0.18, "from_the_added_atom_angstrom": 4.4, "bonds": "O at 2.09, O at 2.10, O at 2.11, O at 2.12, O at 2.16, O at 2.71 Å"}]}], "other_minima": [{"uncorrected_energy_over_this_in_hse06_ev": 0.16, "unpaired_electrons": 2}], "unpaired_electrons_tried_in_either_method": [0, 2], "starts": {"HSE06": 2, "r²SCAN": 25}, "largest_force_ev_per_angstrom": 0.045, "relaxed_positions_of_atoms_that_moved_over_0.15_angstrom": {"O11": [4.16, 0.06, 7.15], "O12": [4.81, 3.92, 4.31], "O16": [6.94, 5.3, 5.99], "O17": [10.09, 2.89, 1.98], "O18": [5.17, 6.0, 8.8], "O20": [2.46, 5.6, 5.51], "O26": [8.76, 3.41, 7.21], "O27": [5.66, 0.3, 3.58], "O35": [4.77, 6.68, 5.58], "O38": [5.9, 3.24, 7.98], "O39": [5.11, 1.87, 5.71], "O42": [10.55, 3.8, 4.8], "O44": [3.67, 3.41, 2.2], "O50": [8.29, 1.98, 5.04], "O56": [10.75, 6.0, 6.25], "O62": [8.51, 6.72, 4.7], "Zr73": [5.26, 4.17, 6.25], "Zr76": [10.92, 2.09, 0.25], "Zr91": [8.45, 4.06, 5.23], "Zr92": [4.41, 1.97, 3.46], "Zr100": [8.36, 3.58, 1.17], "Zr103": [3.01, 7.37, 6.5], "Cl108": [6.34, 2.42, 1.78]}}]}